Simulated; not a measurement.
{"step": "Ir(CH2CHCHCH2)(Cp)* → Ir(Cp)* + CH2CHCHCH2*", "covered_by": "(Cp)*, 3 in the cell, or 1.9 a nm²", "abbreviations": {"Cp": "cyclopentadienyl, C5H5"}, "face": "Ir(111)", "about": "Part of a network of reactions for the thermal atomic layer deposition of Ir on itself. The slab was cut from the crystal at rev-vdW-DF2's lattice (a = 3.859 Å), and is 11.1 Å thick, with its lowest 67% of atoms held. In rev-vdW-DF2's tests of this slab with Cl, CO and an adatom, a finer k-mesh than the energies' moved an energy of adsorption by up to 0.02 eV (1.0%), a wider cell (where the site was the same) by 0.05 eV (2.3%), and more held layers by 0.06 eV (2.9%), where the percentages are of those energies' mean size.", "method": "Plane-wave PAW DFT in our DFT code. rev-vdW-DF2 made the structures and vibrations, from starts that learned potentials proposed, and r²SCAN+rVV10, optB88-vdW and RPBE are single points on those structures. optB88-vdW is close kin to rev-vdW-DF2, so their agreement shows little. RPBE has no dispersion, so it binds large fragments too weakly, to the slab and to each other. A star marks what is adsorbed. Energies are electronic, with no zero-point energy unless they say so. PET-MAD ran with D3 dispersion. The slab is Ir150, with its lowest 100 atoms held, in a cell of 1.61 nm² by 30 Å, with a dipole correction. Its k-mesh is 2×2 shifted for structures and 3×3 shifted for energies, which are extrapolated from a Gaussian smearing of 0.2 eV. Each energy had a search for lower electronic states. rev-vdW-DF2's also tested for a magnet, and the other methods have spin only where it found one. In a bond or a structure the slab's atoms are marked (s) and the layer's (l), and z is from the slab's highest atom under the layer alone. Atoms count as bonded within 1.22 times the sum of their covalent radii plus 0.1 Å, and hollows of different stacking aren't told apart. Wavenumbers are with the slab held still, so by the reduced mass the stretch of a bond to one of its atoms is too low, by up to about half where that atom is much the lighter. The layer is held still too, so the stretch of a heavy atom's bond to one of its light atoms can be several times too low. The layer's copies are spectators, and whatever the equation names is added to them. Every structure has that same count, which stay whole on the slab but are arranged anew, and its energy is taken against the layer alone, as its own search arranged it, which needn't be the lowest way. What is added can squeeze the spectators into the rest of a small cell, which can cost more than on a wide face at this coverage. Only a metal atom that is added, bare or in a complex, may bond to spectators, and not if one of its ligands is their like. Any other bond to one counts as another species, and so as another step. Whether such a layer would form, or last at a process's temperature, isn't tested here. Each reactant and product is at its lowest found, in a cell of its own with the whole layer. But Ir(CH2CHCHCH2)(Cp)* was sought by landing the free molecule, so a lower form may lie behind a barrier. A path may pass through such a form, and the values still count from the given one.", "the_layer_alone_in_rev-vdW-DF2": {"copies_by_their_bonds": {"C to 1 Ir (×5)": 3}}, "search": "The learned potential PET-MAD began 64 scans, tried tops in 64 further arrangements of the spectators, and refined the lowest. DFT tried 3 of its lowest paths, and a lower one may exist. Moves between sites, of the spectators too, are taken to be faster than the step.", "known_errors": ["Against 15 barriers of small molecules on Ru, Rh, Ir and NiAl, derived from measurements (three are those of functionals that match molecular beams, one of them RPBE), the mean absolute error was 0.41 eV (46% of the mean size) in rev-vdW-DF2, 0.50 (55%) in r²SCAN+rVV10, 0.35 (39%) in optB88-vdW and 0.16 (18%) in RPBE. On average rev-vdW-DF2 put the 7 from the gas 0.56 eV (77%) too low, the 5 splittings on the surface 0.29 eV (31%) too low and the 3 recombinations 0.28 eV (22%) too high. In rev-vdW-DF2, 29 differences between them of over 0.2 eV (0.87 on average) were 58% off, and 86% had the right sign. So rev-vdW-DF2 missed our pass mark (0.2 eV and 25%, with differences under 50% off and 85% right in sign). RPBE met it. Trends between faces are barely tested. No measured case had a halogen, a precursor or a large ligand, or was on Mo or a silicide.", "In all 26 whole reactions that were checked against tabulated enthalpies (of metal halides, carbonyls and RuO₄), all four methods put the way from the gaseous precursor to the film too far uphill, by a mean 1.6 to 1.9 eV a molecule (47% to 57% of the mean size). Their spread doesn't show this error, and how it's shared among the steps is unknown.", "That check is of clean faces. Among spectators only two values were checked, water's binding among O on Ru and CO's barrier to burning among O on Rh (with 0.44 of a layer, against the measured 0.5), and the mean absolute error was 0.18 eV (20% of the mean size) in rev-vdW-DF2, 0.33 (37%) in r²SCAN+rVV10, 0.18 (21%) in optB88-vdW and 0.27 (30%) in RPBE. These are too few for a pass.", "A lower arrangement may exist. A fragment that is no step's reactant has seldom had such a start.", "Of 161 random states and tops on covered faces, a search twice as long from another seed found one lower by over 0.1 eV for 29 (18%), by 1.12 eV at most, and only a higher one for 25. It found one for 1 of the 2 that had none.", "In 14 random cases with no spin in the narrower cells, VASP's r²SCAN+rVV10 gave the saddles' heights over their two ends within 0.008 eV of this program's on average (1.0% of their mean size), and 0.04 eV at worst."], "outcome": "The top is a saddle that was converged on DFT's forces, with a negative curvature along its mode. DFT relaxations from its two sides gave the structures before and after it. Those could stop at 0.05 eV/Å, so either may be a shelf and no true minimum. It's the highest point of a path of several stages, not all of which DFT followed. The reactants are still whole on both sides of this saddle, so it only changes how they're bound. A further search went on from there towards the products, and its top lies 1.66 eV lower in rev-vdW-DF2.", "top_above_the_reactants_eV": {"covered": {"rev-vdW-DF2": 1.35, "r²SCAN+rVV10": 1.4, "optB88-vdW": 1.32, "RPBE": 2.09, "range": "0.77 eV, 50% of their mean size (0.08 eV without RPBE)"}}, "top_above_the_free_molecule_eV": {"covered": {"rev-vdW-DF2": 0.45, "r²SCAN+rVV10": 0.29, "optB88-vdW": 0.21, "RPBE": 2.58, "range": "2.37 eV, 269% of their mean size (0.24 eV without RPBE)", "signs": "agree"}}, "rates": {"about": "By transition-state theory, at kT/h over the highest in free energy of the top and the two sides, with no tunnelling, diffusion or count of equivalent paths. Where two fragments meet, a constant is per site, and is to be multiplied by both coverages. The adsorbate's atoms vibrate harmonically on a rigid slab, with imaginary modes and those under 50 cm⁻¹ raised to that, which understates the entropy of what is loosely bound. They leave out the layer's own vibrations and the entropy of its arrangements. The products apart have no energy here, so no rise to them is counted.", "°C": [200, 300, 400], "forward": {"rev-vdW-DF2_zero_point_change_to_the_top_eV": -0.16, "rev-vdW-DF2_prefactor_over_the_top_at_300_°C_per_s": "2.3e+13", "log10_rate_constant_per_s": {"rev-vdW-DF2": [0.6, 2.9, 4.5], "r²SCAN+rVV10": [0.1, 2.5, 4.2], "optB88-vdW": [0.9, 3.2, 4.8], "RPBE": [-7.3, -3.6, -1.0], "range": [8.2, 6.8, 5.8], "range_without_RPBE": [0.8, 0.7, 0.6]}}, "from_the_gas": {"about": "Of an ideal gas that is trapped at every collision, and then either leaves or takes this step, on 15 sites a nm². It assumes a free way to where the path begins, which may be a ready hole in the layer, so the real chance may be orders of magnitude lower.", "collisions_per_site_and_s_at_10_Pa": [4600.0, 4200.0, 3800.0], "log10_chance_per_collision_if_the_way_in_is_free": {"rev-vdW-DF2": [-8.1, -7.3, -6.7], "r²SCAN+rVV10": [-6.3, -5.8, -5.4], "optB88-vdW": [-5.5, -5.2, -4.9], "RPBE": [-30.7, -25.9, -22.6], "range": [25.2, 20.7, 17.7], "range_without_RPBE": [2.6, 2.1, 1.8]}}}, "in_rev-vdW-DF2": {"apart": {"Ir(CH2CHCHCH2)(Cp)*": "no bond to the slab"}, "along_the_path": {"before": {"eV_against_the_top_on_the_structures_mesh": -1.28, "parting_Ir1–C9_Å": 2.14, "bonded": "no bond to the slab"}, "top": {"eV_against_the_top_on_the_structures_mesh": 0.0, "parting_Ir1–C9_Å": 2.1, "bonded": "Ir to 1 Ir"}, "after": {"eV_against_the_top_on_the_structures_mesh": -1.51, "parting_Ir1–C9_Å": 2.15, "bonded": "Ir to 3 Ir"}}, "at_the_top": {"bonds_to_the_slab_Å": {"Ir1–Ir(s)": [2.8]}, "own_bonds_Å": {"Ir1–C2": 2.12, "Ir1–C5": 2.5, "C2–C5": 1.46, "Ir1–C7": 2.47, "C5–C7": 1.39, "Ir1–C9": 2.1, "C7–C9": 1.47, "Ir1–C12": 2.23, "Ir1–C14": 2.28, "C12–C14": 1.43, "Ir1–C16": 2.33, "C14–C16": 1.44, "Ir1–C18": 2.34, "C16–C18": 1.42, "Ir1–C20": 2.29, "C12–C20": 1.44, "C18–C20": 1.43}, "bader_charge_e": 0.17, "bader_charges_e": {"Ir1": 0.52, "C2": -0.14, "C5": -0.04, "C7": -0.05, "C9": -0.13, "C12": -0.09, "C14": -0.11, "C16": -0.1, "C18": -0.09, "C20": -0.09}, "work_function_eV": {"the_layer_alone": 4.04, "with_it": 3.38}, "wavenumbers_cm-1": "258i 34 41 55 58 66 103 121 147 161 201 216 253 283 300 459 468 523 539 624 688 731 763 778 793 802 809 811 876 882 908 935 974 978 987 1001 1009 1035 1041 1046 1100 1117 1155 1241 1311 1324 1330 1337 1363 1388 1411 1447 2473 2581 3012 3020 3035 3044 3064 3097 3124 3136 3152", "to_the_nearest_spectators_Å": ["H17–H(l) 2.19", "H17–H(l) 2.29", "H11–H(l) 2.38"], "structure_Å": "Ir1 0.00 0.00 2.84; C2 1.97 0.78 2.81; H3 2.50 0.40 1.88; H4 2.13 1.87 2.88; C5 2.21 -0.01 4.01; H6 2.57 0.44 4.95; C7 1.75 -1.31 3.98; H8 1.73 -1.91 4.90; C9 1.12 -1.78 2.75; H10 1.81 -1.80 1.87; H11 0.58 -2.73 2.82; C12 -1.55 -0.70 4.28; H13 -1.52 -1.71 4.69; C14 -2.24 -0.30 3.10; H15 -2.83 -0.93 2.44; C16 -2.04 1.12 2.95; H17 -2.41 1.72 2.12; C18 -1.24 1.58 4.03; H19 -0.92 2.61 4.20; C20 -0.94 0.46 4.87; H21 -0.36 0.49 5.79; Ir(s) 0.01 0.34 0.06; H(l) -2.71 3.85 2.51; H(l) -4.68 1.57 2.44; H(l) -1.55 -3.73 2.48"}}, "notes": ["Ir(CH2CHCHCH2)(Cp)* is bound differently on the clean face (C to 1 Ir), so the two faces' values are of unlike states.", "The clean face's top is no saddle.", "The two faces' tops are bound in unlike ways, so their difference includes a change of path.", "In RPBE the reactant lies above the free molecule at this structure, so barriers and rates from that state mean little there."], "run_times": ["a search for a fragment's layers with the learned potential PET-MAD (230 atoms): 4,885 s on 16 vCPUs (AMD EPYC).", "anneals by molecular dynamics, and relaxations with a learned potential, and not DFT (180 atoms): 146 s on one shared H100.", "relaxations with a learned potential, and not DFT (180 atoms): 1 s on one shared H100.", "rev-vdW-DF2 relaxation of a slab in our DFT code, 4 runs (180 atoms): 257 to 403 s each on 16 vCPUs (AMD EPYC, Intel Xeon).", "a run of our DFT code that needed more memory (180 atoms): 338 s on 16 vCPUs (AMD EPYC).", "rev-vdW-DF2 single point on a slab in our DFT code, with a search for lower electronic states, 2 runs (180 to 201 atoms): 884 to 1,304 s each on 32 vCPUs (AMD EPYC).", "a search for a fragment's poses with the learned potential PET-MAD (171 atoms): 1,483 s on 16 vCPUs (Intel Xeon).", "a search for a step's saddles with the learned potential PET-MAD, 3 runs (171 to 201 atoms): 3,766 to 11,680 s each on 16 vCPUs (AMD EPYC).", "a search for a fragment's poses among spectators with the learned potential PET-MAD (201 atoms): 678 s on 16 vCPUs (AMD EPYC).", "rev-vdW-DF2 search for a saddle and its ends in our DFT code, with the learned potential PET-MAD choosing the steps, 2 runs (201 atoms): 2,898 to 5,385 s each on 16 vCPUs (AMD EPYC, Intel Xeon).", "r²SCAN+rVV10 single point on a slab in our DFT code, with a search for lower electronic states (180 atoms): 746 s on 16 vCPUs (AMD EPYC).", "optB88-vdW single point on a slab in our DFT code, with a search for lower electronic states (180 atoms): 331 s on 16 vCPUs (AMD EPYC).", "RPBE single point on a slab in our DFT code, with a search for lower electronic states (180 atoms): 235 s on 16 vCPUs (AMD EPYC).", "rev-vdW-DF2 single point on a slab in our DFT code, with a search for lower electronic states (180 atoms): 118 s on 16 vCPUs (AMD EPYC).", "r²SCAN+rVV10 single point on a slab in our DFT code, with a search for lower electronic states (201 atoms): 511 s on 32 vCPUs (AMD EPYC).", "optB88-vdW single point on a slab in our DFT code, with a search for lower electronic states (201 atoms): 169 s on 32 vCPUs (AMD EPYC).", "RPBE single point on a slab in our DFT code, with a search for lower electronic states (201 atoms): 116 s on 32 vCPUs (AMD EPYC).", "rev-vdW-DF2 force constants of an adsorbate by finite differences in our DFT code, 4 runs (201 atoms): 1,720 to 4,873 s each on 16 vCPUs (AMD EPYC, Intel Xeon)."]}